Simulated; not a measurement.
{"film": "amorphous In–Ga–Zn oxide (In:Ga:Zn = 5:1:6)", "defect": "none", "method": "Plane-wave PAW DFT in VASP 6.6.1, with the potentials In_d, Ga_d_GW, Zn, O and H, at 450 eV, in a periodic amorphous cell of about 72 metal atoms, made self-consistent at the one k-point (¼, ¼, ¼). Each run begins with a rough one in PBEsol, which in a charged cell gives a BRMIX warning, as it starts from neutral atoms. Every run is a single point at a structure that r²SCAN relaxed in our DFT code, in a cell that a learned potential had quenched. r²SCAN and LAK are meta-GGAs, and HSE06 is a screened hybrid. A shift is a core electron's binding energy, as XPS sees it, less its element's mean in the perfect cell. An initial-state shift has no hole, and is that of the depth of r²SCAN's 1s level, for the metals too. A shift with the hole comes from the cost in total energy of taking an electron from one atom's O 1s, In 3d, Ga 2p or Zn 2p shell and out of the cell, while the valence electrons relax, without spin, and the atoms and the other core electrons are held. That cost less the 1s level's depth is set against its mean over eight O, or two atoms of that metal, drawn at random from the perfect cell, and the difference is added to the initial-state shift. So a cell's drawn atoms of one element have the same mean shift in every method, and the methods' agreement on the metals is partly by construction. The crystals were relaxed in r²SCAN in VASP, and then run likewise. In, Ga and Zn count as bonded to O within 2.65, 2.35 and 2.5 Å, and to H within 2.45, 2.2 and 2.25, and H to O within 1.3.", "film's_making": "The film is modelled by 7 cubic, periodic and stoichiometric cells of 162 atoms, with no surface and no hydrogen of their own. A learned potential cooled each from a melt, at 10 K/ps from 1,900 to 700 K, at no pressure. 1 more of this film's cells was dropped for beginning to crystallise. r²SCAN relaxed the cells to zero pressure, though a cube keeps a shear stress of about 1 GPa, and aged them: it put a vacancy (neutral, and +2) or a proton at each O, or a hydride beside each metal atom, relaxed, undid that and relaxed again, and kept any form that was over 0.04 eV lower with no O–O or metal–metal bond. A wider search can still find lower ones. A sputtered or ALD film isn't made so, and its structure may differ.", "known_errors": "An initial-state shift can have the wrong sign beside a defect: in our first 450 or so defects, r²SCAN's hole added 0.4 to 1.0 eV at a hydroxyl, and took 0.3 to 1.0 eV from a metal with trapped electrons, 0.2 ± 0.1 from a hydride's metal and 0.1 ± 0.2 from an O beside a vacancy. Beside a charged defect that was alone, with no free carriers, the shifts would be roughly 0.2 eV higher for each positive charge and lower for each negative one, which can be 100% of them, and that isn't added. The few drawn atoms leave the zero of the shifts with a hole unsure by about 0.04 eV, or 8% of a shift of 0.5 eV. In five defects' cells, a cutoff of 600 eV or four k-points moved r²SCAN's shifts by at most 0.01 eV, or 2% of their mean size. Between gases, such shifts were within about 5% of those of PySCF with all electrons, though each metal had only two or three gases. No larger cell was tried, and no second code has repeated a film.", "lab_check": "Against hydroxyls' measured O 1s shifts in eight crystalline hydroxides and oxyhydroxides, r²SCAN's were 14% (0.16 eV) off on average, mostly too small, which passes our bar of 25%. LAK's and HSE06's were 12% off. In amorphous InGaZnO₄, ZnGa₂O₄ and ZnAl₂O₄, seven separations of O 1s from a metal's line, less the same in that metal's own oxide, were 92% (0.23 eV) off in r²SCAN, which misses that bar, though the sources themselves scatter by 0.1 to 0.3 eV. The shifts of metal–metal bonds in GaSe and InSe had the right sign and were 33% too small, but are too few for a test. No shift at a vacancy or a hydride was checked.", "series": "XPS shifts: perfect cells of amorphous In–Ga–Zn oxide (In:Ga:Zn = 5:1:6)", "cell": {"name": "cell 3", "atoms": "In30 Ga6 Zn36 O90", "side_Å": 12.78, "film's_density_g/cm³": 6.14}, "atoms": [{"line": "In 3d of atom 14", "neighbours": "O at 2.07, 2.09, 2.11, 2.12 and 2.19 Å; nearest metal Zn at 3.06 Å", "initial-state_shift_in_r²SCAN_eV": -0.42, "shift_with_the_hole_eV": {"r²SCAN": -0.38, "LAK": -0.42, "HSE06": -0.38}}, {"line": "In 3d of atom 27", "neighbours": "O at 2.12, 2.15, 2.17, 2.17, 2.32 and 2.32 Å; nearest metal In at 2.95 Å", "initial-state_shift_in_r²SCAN_eV": 0.06, "shift_with_the_hole_eV": {"r²SCAN": 0.03, "LAK": 0.06, "HSE06": 0.02}}, {"line": "Ga 2p of atom 32", "neighbours": "O at 1.89, 1.92, 1.92, 1.98 and 1.99 Å; nearest metal Ga at 3.03 Å", "initial-state_shift_in_r²SCAN_eV": 0.05, "shift_with_the_hole_eV": {"r²SCAN": 0.05, "LAK": 0.07, "HSE06": 0.05}}, {"line": "Ga 2p of atom 35", "neighbours": "O at 1.83, 1.84, 1.84 and 1.90 Å; nearest metal In at 3.06 Å", "initial-state_shift_in_r²SCAN_eV": -0.16, "shift_with_the_hole_eV": {"r²SCAN": -0.15, "LAK": -0.17, "HSE06": -0.16}}, {"line": "Zn 2p of atom 47", "neighbours": "O at 2.02, 2.06, 2.06, 2.11 and 2.12 Å; nearest metal Zn at 2.81 Å", "initial-state_shift_in_r²SCAN_eV": -0.15, "shift_with_the_hole_eV": {"r²SCAN": -0.14, "LAK": -0.12, "HSE06": -0.15}}, {"line": "Zn 2p of atom 55", "neighbours": "O at 1.93, 1.96, 1.99 and 2.02 Å; nearest metal Zn at 2.76 Å", "initial-state_shift_in_r²SCAN_eV": -0.08, "shift_with_the_hole_eV": {"r²SCAN": -0.09, "LAK": -0.11, "HSE06": -0.08}}, {"line": "O 1s of atom 80", "neighbours_(and_how_many_O_each_metal_has)": "Zn at 1.93 Å (4 O), Zn at 1.96 Å (4 O), In at 2.09 Å (6 O)", "initial-state_shift_in_r²SCAN_eV": -0.67, "shift_with_the_hole_eV": {"r²SCAN": -0.73, "LAK": -0.74, "HSE06": -0.76}}, {"line": "O 1s of atom 86", "neighbours_(and_how_many_O_each_metal_has)": "Ga at 1.86 Å (4 O), Zn at 1.99 Å (4 O), Zn at 1.99 Å (4 O), In at 2.24 Å (6 O)", "initial-state_shift_in_r²SCAN_eV": 0.14, "shift_with_the_hole_eV": {"r²SCAN": 0.25, "LAK": 0.22, "HSE06": 0.27}}, {"line": "O 1s of atom 90", "neighbours_(and_how_many_O_each_metal_has)": "Zn at 1.87 Å (4 O), Zn at 1.87 Å (4 O), Zn at 1.93 Å (4 O)", "initial-state_shift_in_r²SCAN_eV": -0.71, "shift_with_the_hole_eV": {"r²SCAN": -0.65, "LAK": -0.67, "HSE06": -0.71}}, {"line": "O 1s of atom 99", "neighbours_(and_how_many_O_each_metal_has)": "Ga at 1.86 Å (4 O), Zn at 1.99 Å (4 O), Zn at 2.05 Å (4 O), Zn at 2.14 Å (4 O)", "initial-state_shift_in_r²SCAN_eV": 0.88, "shift_with_the_hole_eV": {"r²SCAN": 0.93, "LAK": 0.94, "HSE06": 0.97}}, {"line": "O 1s of atom 134", "neighbours_(and_how_many_O_each_metal_has)": "Zn at 1.90 Å (4 O), Zn at 1.91 Å (4 O), Zn at 1.98 Å (4 O)", "initial-state_shift_in_r²SCAN_eV": 0.18, "shift_with_the_hole_eV": {"r²SCAN": 0.14, "LAK": 0.15, "HSE06": 0.12}}, {"line": "O 1s of atom 139", "neighbours_(and_how_many_O_each_metal_has)": "Zn at 1.98 Å (4 O), In at 2.10 Å (6 O), In at 2.15 Å (6 O), In at 2.28 Å (6 O)", "initial-state_shift_in_r²SCAN_eV": -0.15, "shift_with_the_hole_eV": {"r²SCAN": -0.21, "LAK": -0.22, "HSE06": -0.18}}, {"line": "O 1s of atom 144", "neighbours_(and_how_many_O_each_metal_has)": "Ga at 1.84 Å (4 O), In at 2.21 Å (6 O), In at 2.36 Å (5 O)", "initial-state_shift_in_r²SCAN_eV": 0.04, "shift_with_the_hole_eV": {"r²SCAN": -0.05, "LAK": -0.01, "HSE06": -0.03}}, {"line": "O 1s of atom 160", "neighbours_(and_how_many_O_each_metal_has)": "Zn at 1.91 Å (4 O), Zn at 1.91 Å (4 O), In at 2.04 Å (5 O)", "initial-state_shift_in_r²SCAN_eV": -0.05, "shift_with_the_hole_eV": {"r²SCAN": -0.02, "LAK": -0.02, "HSE06": -0.02}}], "initial-state_shifts_of_all_its_atoms_in_r²SCAN_eV": {"In": {"atoms": 30, "standard_deviation": 0.24, "least": -0.62, "most": 0.46, "mean_by_neighbours,_where_three_or_more_have_them": {"the 3 with 4 O": 0.04, "the 13 with 5 O": 0.04, "the 14 with 6 O": -0.05}}, "Ga": {"atoms": 6, "standard_deviation": 0.22, "least": -0.26, "most": 0.42, "mean_by_neighbours,_where_three_or_more_have_them": {"the 5 with 4 O": -0.01}}, "Zn": {"atoms": 36, "standard_deviation": 0.2, "least": -0.37, "most": 0.34, "mean_by_neighbours,_where_three_or_more_have_them": {"the 29 with 4 O": 0.03, "the 7 with 5 O": -0.13}}, "O": {"atoms": 90, "standard_deviation": 0.33, "least": -0.82, "most": 0.88, "mean_by_neighbours,_where_three_or_more_have_them": {"the 3 with GaZn3": 0.34, "the 3 with In2Ga": 0.02, "the 6 with In2GaZn": 0.27, "the 7 with In2Zn": -0.49, "the 21 with In2Zn2": 0.0, "the 3 with In3": -0.19, "the 8 with In3Zn": 0.15, "the 6 with In4": 0.17, "the 5 with InGaZn2": 0.4, "the 4 with InZn2": -0.34, "the 11 with InZn3": -0.02, "the 3 with Zn3": -0.43, "the 3 with Zn4": 0.04}}}, "mean_binding_energy_of_O_1s_less_a_metal_line's,_less_the_same_in_its_crystalline_oxide_eV": {"In 3d, against In₂O₃": {"r²SCAN": -0.05, "LAK": -0.05, "HSE06": -0.09}, "Ga 2p, against β-Ga₂O₃": {"r²SCAN": -0.44, "LAK": -0.45, "HSE06": -0.47}, "Zn 2p, against ZnO": {"r²SCAN": -0.36, "LAK": -0.36, "HSE06": -0.31}}, "mean_seconds_for_one_hole_on_16_vCPUs,_with_the_last_two_starting_from_r²SCAN's_orbitals": {"the start in PBEsol": 202, "r²SCAN": 347, "LAK": 456, "HSE06": 2568}, "run_times": ["r²SCAN ground state, with core levels and field gradients, in VASP (162 atoms): 588 s on 16 vCPUs (AMD EPYC).", "single points with a core hole in r²SCAN, then LAK, then HSE06, in VASP, 14 runs (162 atoms): 2,594 to 6,660 s each on 16 vCPUs (AMD EPYC, Intel Xeon).", "LAK ground state, with core levels and field gradients, in VASP (162 atoms): 673 s on 16 vCPUs (AMD EPYC).", "HSE06 ground state, with core levels and field gradients, in VASP (162 atoms): 2,519 s on 16 vCPUs (Intel Xeon)."]}